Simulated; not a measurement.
{"formula": "C8H16Au2N8Zn", "space_group": "C2/m", "property": "phonon spectrum", "method": {"name": "harmonic phonons by finite displacements in r²SCAN+rVV10", "program": "The DFT code for the forces and phonopy 4.13 for the interpolation, with our own scripts for the force constants and sums", "known_error": "In our tests of r²SCAN on insulators without moments, the highest optical frequency at Γ, without any longitudinal shift, was typically 1.3% from the measured one (91 crystals) and the entropy at 298 K 1.2% (62), with nine in ten within about 6 and 4%, but one soft polar mode was 30% too low."}, "notes": ["The force constants are from frozen waves at 6 distinct wavevectors, on a superlattice that is at least 12 Å across.", "The LO–TO splitting is from Born charges and ε∞ found by perturbation theory with r²SCAN.", "The optical frequencies at Γ are without the shift of the longitudinal modes.", "The sums over the modes are given whether or not the crystal survives to each temperature, and leave out anharmonicity and thermal expansion.", "An instability between the calculated wavevectors could be missed, as could a weak one to a uniform strain.", "The Debye temperature is that of a Debye spectrum with the same mean frequency, and can lie far from the usual one, which rests on the sound waves.", "Wavevectors q are in the reciprocal axes of the conventional cell. After ≡ comes the shortest equivalent one.", "The values leave out spin–orbit coupling.", "The remaining notes are on the crystal's structure and ground state.", "The gap in r²SCAN+rVV10 is typically 20 to 30% too narrow, by our tests.", "With spin–orbit coupling a gap in r²SCAN+rVV10 is usually too narrow, so it needn't be nearer the real one than the gap without."], "caution": "Some of these results are doubtful; see the notes after them.", "structure": {"cell": {"a": 10.383, "b": 13.021, "c": 6.194, "beta": 121.41}, "sites": [["Zn", "2a", 0, 0, 0], ["Au", "2b", 0, 0.5, 0], ["Au", "2d", 0, 0.5, 0.5], ["C", "4h", 0, 0.3479, 0.5], ["C", "4i", 0.2842, 0, 0.8949], ["C", "8j", 0.0847, 0.2156, 0.0929], ["N", "4h", 0, 0.2587, 0.5], ["N", "4i", 0.1615, 0, 0.8541], ["N", "8j", 0.1234, 0.1226, 0.2502], ["H", "8j", 0.0913, 0.1328, 0.3788], ["H", "8j", 0.119, 0.2859, 0.206], ["H", "8j", 0.1433, 0.2122, -0.0107], ["H", "8j", 0.2368, 0.1114, 0.3484]], "relaxed_in": "r²SCAN+rVV10", "starting_structure": "a measured one from the Crystallography Open Database"}, "values": {"has_imaginary_modes": null, "highest_frequency_cm-1": 3518, "optical_frequencies_at_gamma_cm-1": [37, 41, 46, 53, 63, 63, 73, 75, 83, 92, 107, 115, 115, 124, 143, 157, 163, 172, 194, 208, 218, 219, 227, 237, 258, 309, 310, 324, 329, 329, 332, 340, 413, 422, 427, 427, 432, 434, 437, 441, 451, 478, 498, 501, 570, 596, 621, 661, 865, 880, 880, 881, 968, 977, 985, 1023, 1025, 1032, 1068, 1073, 1086, 1101, 1131, 1136, 1287, 1292, 1294, 1302, 1338, 1343, 1380, 1386, 1407, 1407, 1479, 1481, 1482, 1484, 1619, 1619, 1624, 1627, 2188, 2192, 2208, 2213, 3031, 3032, 3036, 3037, 3083, 3086, 3098, 3100, 3421, 3422, 3426, 3430, 3511, 3511, 3514, 3514], "highest_longitudinal_frequency_at_gamma_cm-1": 3515, "frequencies_at_zone_boundary_cm-1": {"q = (1/2, 1/2, 0)": [19, 29, 33, 41, 47, 49, 55, 58, 64, 72, 77, 78, 96, 103, 111, 129, 137, 140, 142, 162, 178, 207, 212, 214, 215, 219, 243, 258, 305, 313, 320, 328, 331, 337, 342, 413, 420, 424, 427, 428, 434, 437, 451, 457, 472, 494, 508, 569, 594, 623, 671, 864, 879, 881, 882, 970, 976, 996, 1018, 1028, 1030, 1067, 1074, 1090, 1094, 1131, 1144, 1291, 1293, 1293, 1296, 1339, 1343, 1382, 1384, 1406, 1409, 1480, 1480, 1483, 1483, 1619, 1621, 1624, 1626, 2189, 2194, 2208, 2213, 3032, 3032, 3037, 3037, 3084, 3084, 3099, 3099, 3421, 3423, 3427, 3429, 3511, 3512, 3514, 3515], "q = (1, 0, 0) ≡ (0, 1, 0)": [19, 24, 25, 26, 39, 42, 46, 57, 62, 68, 75, 95, 98, 108, 113, 117, 126, 142, 161, 164, 173, 203, 210, 216, 218, 223, 233, 262, 306, 311, 324, 329, 329, 331, 344, 413, 422, 428, 428, 431, 434, 436, 441, 451, 478, 489, 510, 569, 598, 624, 660, 862, 879, 882, 882, 968, 978, 1010, 1016, 1030, 1031, 1065, 1075, 1091, 1095, 1125, 1141, 1290, 1293, 1296, 1298, 1340, 1341, 1383, 1383, 1404, 1411, 1480, 1480, 1482, 1485, 1619, 1622, 1623, 1624, 2188, 2194, 2209, 2213, 3031, 3032, 3036, 3039, 3084, 3085, 3098, 3100, 3421, 3423, 3427, 3429, 3511, 3512, 3512, 3518], "q = (1/2, 1/2, 1/2)": [21, 39, 39, 40, 45, 53, 55, 60, 61, 74, 76, 85, 100, 120, 125, 128, 132, 147, 155, 156, 164, 190, 208, 210, 222, 231, 233, 264, 308, 312, 322, 327, 328, 331, 343, 424, 424, 427, 427, 429, 433, 436, 450, 458, 470, 492, 506, 570, 597, 623, 663, 865, 879, 881, 882, 963, 970, 993, 1019, 1028, 1031, 1070, 1080, 1091, 1094, 1128, 1138, 1289, 1292, 1292, 1293, 1341, 1345, 1384, 1388, 1405, 1408, 1481, 1482, 1482, 1483, 1619, 1621, 1625, 1629, 2188, 2193, 2208, 2211, 3031, 3031, 3037, 3037, 3084, 3084, 3100, 3100, 3422, 3426, 3427, 3428, 3511, 3512, 3513, 3514], "q = (0, 0, 1/2)": [22, 31, 36, 40, 51, 53, 57, 61, 65, 76, 79, 87, 97, 100, 123, 133, 133, 149, 159, 161, 165, 191, 201, 209, 222, 234, 237, 261, 305, 312, 319, 325, 330, 338, 339, 425, 425, 427, 427, 428, 435, 440, 443, 452, 479, 494, 503, 569, 595, 628, 660, 868, 877, 880, 882, 959, 973, 1000, 1014, 1018, 1037, 1067, 1083, 1088, 1093, 1126, 1146, 1284, 1290, 1294, 1298, 1343, 1343, 1383, 1388, 1405, 1408, 1481, 1482, 1482, 1482, 1618, 1622, 1627, 1629, 2188, 2193, 2208, 2211, 3031, 3032, 3036, 3037, 3083, 3085, 3098, 3100, 3423, 3426, 3426, 3429, 3511, 3511, 3514, 3514], "q = (1, 0, 1/2)": [31, 38, 39, 43, 48, 50, 50, 53, 58, 61, 77, 91, 100, 102, 124, 135, 140, 146, 159, 161, 163, 197, 202, 204, 227, 231, 235, 262, 305, 311, 318, 324, 332, 336, 341, 423, 424, 427, 427, 431, 437, 440, 442, 451, 478, 490, 509, 570, 593, 618, 668, 862, 880, 880, 886, 965, 966, 985, 1025, 1027, 1031, 1072, 1079, 1084, 1098, 1133, 1139, 1288, 1292, 1292, 1294, 1338, 1348, 1384, 1387, 1406, 1407, 1480, 1482, 1483, 1483, 1620, 1620, 1623, 1632, 2188, 2193, 2208, 2211, 3031, 3032, 3036, 3038, 3084, 3085, 3098, 3101, 3422, 3426, 3426, 3428, 3511, 3512, 3512, 3518]}, "dispersion_cm-1": {"(ζ, 0, 0)": {"ζ = 0": [0, 0, 0, 38, 41, 46, 55, 63, 68, 73, 76, 84, 92, 111, 115, 120, 124, "…", 3430, 3511, 3514, 3514, 3514], "ζ = 1/2*": [10, 18, 38, 40, 49, 49, 54, 58, 66, 68, 76, 85, 93, 104, 114, "…", 3429, 3511, 3513, 3513, 3516], "ζ = 1": [19, 24, 25, 26, 39, 42, 46, 57, 62, 68, 75, 95, 98, 108, 113, "…", 3429, 3511, 3511, 3512, 3518]}, "(0, ζ, 0)": {"ζ = 0": [0, 0, 0, 38, 43, 46, 53, 63, 66, 73, 75, 83, 92, 107, 115, 115, 124, "…", 3430, 3511, 3511, 3514, 3514], "ζ = 1/2*": [8, 15, 32, 33, 40, 46, 54, 58, 60, 66, 75, 87, 97, 106, 112, "…", 3429, 3511, 3511, 3513, 3517], "ζ = 1": [19, 24, 25, 26, 39, 42, 46, 57, 62, 68, 75, 95, 98, 108, 113, "…", 3429, 3511, 3511, 3512, 3518]}, "(0, 0, ζ)": {"ζ = 0": [0, 0, 0, 38, 41, 46, 53, 63, 63, 73, 75, 83, 92, 110, 115, 118, 124, "…", 3430, 3511, 3511, 3514, 3514], "ζ = 1/4*": [10, 19, 32, 37, 41, 57, 57, 63, 64, 72, 81, 85, 90, 104, 118, "…", 3430, 3511, 3511, 3514, 3514], "ζ = 1/2": [22, 31, 36, 40, 51, 53, 57, 61, 65, 76, 79, 87, 97, 100, 123, "…", 3429, 3511, 3511, 3513, 3514]}}, "density_of_states": {"bin_width_cm-1": 200, "percent_of_modes": [21, 13, 13, 2, 7, 9, 8, 6, 4, 0, 2, 2, 0, 0, 0, 8, 0, 8]}, "mean_frequency_cm-1": 1110, "mean_frequency_by_element_cm-1": {"Zn": 140, "Au": 79, "C": 758, "N": 582, "H": 1739}, "debye_temperature_of_the_mean_frequency_K": 2129, "widest_gap_cm-1": 818, "branch_groups": [{"branches": 21, "range_cm-1": [0, 178], "kinetic_energy_percent": {"N": 37, "Au": 26, "C": 20}}, {"branches": 6, "range_cm-1": [190, 243], "kinetic_energy_percent": {"N": 55, "C": 23, "H": 20}}, {"branches": 1, "range_cm-1": [258, 264], "kinetic_energy_percent": {"Zn": 49, "C": 24, "N": 19}}, {"branches": 7, "range_cm-1": [305, 344], "kinetic_energy_percent": {"C": 48, "N": 31, "H": 18}}, {"branches": 9, "range_cm-1": [413, 459], "kinetic_energy_percent": {"C": 51, "N": 38}}, {"branches": 1, "range_cm-1": [470, 479], "kinetic_energy_percent": {"N": 57, "C": 40}}, {"branches": 2, "range_cm-1": [489, 510], "kinetic_energy_percent": {"H": 61, "C": 25, "N": 13}}, {"branches": 1, "range_cm-1": [569, 571], "kinetic_energy_percent": {"H": 82, "N": 18}}, {"branches": 1, "range_cm-1": [593, 598], "kinetic_energy_percent": {"H": 80, "N": 20}}, {"branches": 1, "range_cm-1": [618, 628], "kinetic_energy_percent": {"H": 68, "N": 22}}, {"branches": 1, "range_cm-1": [660, 674], "kinetic_energy_percent": {"H": 70, "N": 22}}, {"branches": 1, "range_cm-1": [862, 868], "kinetic_energy_percent": {"H": 55, "N": 23, "C": 22}}, {"branches": 3, "range_cm-1": [877, 886], "kinetic_energy_percent": {"C": 41, "H": 41, "N": 18}}, {"branches": 2, "range_cm-1": [959, 978], "kinetic_energy_percent": {"H": 78, "C": 21}}, {"branches": 4, "range_cm-1": [985, 1037], "kinetic_energy_percent": {"H": 52, "C": 24, "N": 24}}, {"branches": 4, "range_cm-1": [1065, 1101], "kinetic_energy_percent": {"H": 70, "C": 19, "N": 11}}, {"branches": 2, "range_cm-1": [1125, 1146], "kinetic_energy_percent": {"H": 67, "C": 16, "N": 16}}, {"branches": 4, "range_cm-1": [1284, 1302], "kinetic_energy_percent": {"H": 76, "C": 18}}, {"branches": 2, "range_cm-1": [1338, 1348], "kinetic_energy_percent": {"H": 81, "C": 13}}, {"branches": 2, "range_cm-1": [1380, 1388], "kinetic_energy_percent": {"H": 76, "C": 20}}, {"branches": 2, "range_cm-1": [1404, 1411], "kinetic_energy_percent": {"H": 67, "C": 30}}, {"branches": 4, "range_cm-1": [1479, 1485], "kinetic_energy_percent": {"H": 93}}, {"branches": 4, "range_cm-1": [1618, 1632], "kinetic_energy_percent": {"H": 93}}, {"branches": 2, "range_cm-1": [2188, 2195], "kinetic_energy_percent": {"C": 56, "N": 44}}, {"branches": 2, "range_cm-1": [2208, 2213], "kinetic_energy_percent": {"C": 57, "N": 43}}, {"branches": 4, "range_cm-1": [3031, 3039], "kinetic_energy_percent": {"H": 95}}, {"branches": 2, "range_cm-1": [3083, 3086], "kinetic_energy_percent": {"H": 91}}, {"branches": 2, "range_cm-1": [3098, 3101], "kinetic_energy_percent": {"H": 91}}, {"branches": 4, "range_cm-1": [3421, 3430], "kinetic_energy_percent": {"H": 95}}, {"branches": 4, "range_cm-1": [3511, 3518], "kinetic_energy_percent": {"H": 92}}], "zero_point_energy_meV_per_atom": 206.4, "vibrational_free_energy_meV_per_atom": {"50 K": 206, "100 K": 204, "200 K": 195, "298 K": 183, "600 K": 122, "1000 K": 3}, "vibrational_entropy_J_per_K_mol_atoms": {"50 K": 2.5, "100 K": 5.5, "200 K": 10.5, "298 K": 14.5, "600 K": 23.9, "1000 K": 32.9}, "isochoric_heat_capacity_J_per_K_mol_atoms": {"50 K": 3.2, "100 K": 5.6, "200 K": 8.9, "298 K": 11.2, "600 K": 15.9, "1000 K": 19.4}, "isochoric_specific_heat_at_298_K_J_per_g_K": 0.571, "mean_on_site_force_constant_N_per_m": {"Zn": 129, "Au": 204, "C": 776, "N": 701, "H": 251}, "rms_displacement_along_one_axis_at_298_K_Å": null, "rms_displacement_along_one_axis_at_0_K_Å": null, "rms_displacement_by_axis_at_298_K_Å": null}, "ground_state": {"method": "r²SCAN+rVV10", "program": "dft", "energy_above_hull_meV_per_atom": 156, "magnetic_order": "none"}, "notes_on_the_results": {"notes": ["No mode is imaginary at the wavevectors that were calculated. Between them the interpolation dips to 5i cm⁻¹ in a few modes, which is probably its own error.", "The zone's boundary is listed only where a wave doubles the cell. The softest mode there has 86% of its kinetic energy on Au, and moves the atoms mostly along c. Au moves furthest.", "The displacements are unsettled and may be far off, and the sums at 50 to 200 K are less sure than the rest, since they rest on the longest waves, which the interpolation makes too soft.", "A mode at Γ or on the zone's boundary is too soft, beside the calculation's noise, to be sure of its frequency or that it's real.", "The dispersion's lines are in the reciprocal axes of the conventional cell, and run from Γ up to the wave that doubles the primitive cell. A point with * is interpolated, which is least sure for the lowest branches, and can make a real mode imaginary. At ζ = 0 the longitudinal modes have their shift for that direction. Here the interpolation may well make the lowest modes too soft. Only the lowest and the highest modes are listed, and … stands for the rest.", "The remaining notes are on the crystal's structure and ground state.", "Its volume ends 7% smaller than in the measured structure from which it began. The calculation leaves out thermal and zero-point expansion."]}, "run_times": {"this_property": ["r²SCAN+rVV10 single point, 262 runs: from 13 s (35 atoms, 96 k-points) to 2.0 min (70 atoms, 48 k-points) on 16 vCPUs, summing to 3.3 h.", "r²SCAN DFPT permittivity and Born charges with their ground state (35 atoms, 45 k-points, 441-point k-mesh for the density and further k-points of its own for the field's response): 6.3 min on 16 vCPUs (Intel Xeon).", "phonopy, phonon spectrum and thermal properties from given force constants (35 atoms): 45 s on 4 vCPUs (Intel Xeon).", "phonopy, phonon density of states from given force constants (35 atoms): 15 s on 4 vCPUs (Intel Xeon).", "phonopy, phonon dispersion from given force constants (35 atoms): 2 s on 4 vCPUs (Intel Xeon).", "Together these used 54 vCPU-hours."]}}